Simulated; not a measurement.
{"formula": "Mo3Si", "space_group": "Pm-3n", "property": "relaxed structure and ground state", "method": {"name": "r²SCANh", "program": "dft", "in_general": "The crystal is relaxed with density functional theory in a plane-wave PAW code, using r²SCANh, a hybrid of r²SCAN with a tenth of exact exchange, with spin. DFT starts from a learned potential's guess (PET-MAD or PET-OMat) where that lies near the starting structure, and from the starting structure too where the guess goes far. A few collinear magnetic orders are tried wherever a moment survives, and the relaxation keeps the starting symmetry unless such an order lowers it. All this is at 0 K, for perfectly ordered crystals, without zero-point energy, spin–orbit coupling, a Hubbard U or long-range dispersion forces. Here r²SCAN relaxes each crystal first and searches its magnetic orders. r²SCANh then relaxes it again on a coarser k-mesh, and its energy is corrected to the usual mesh by the change that r²SCAN shows between the two. That leaves an error of about 2 meV per atom in an insulator, and up to 20 in a metal. Where both functionals give a crystal no moments and a gap of over 0.15 eV, and r²SCAN shows that the coarser mesh displaces its structure, that is corrected in the same way."}, "notes": ["r²SCANh began from r²SCAN's result, and ran on a coarser k-mesh. Its energy is corrected to the usual mesh by the change that r²SCAN shows between the two, which in a metal leaves it uncertain by 5 to 20 meV per atom."], "values": {"volume_Å3_per_atom": 14.4, "density_g_per_cm3": 9.11, "formation_energy_eV_per_atom": -0.34, "band_gap_eV": 0.0, "magnetic_order": "none"}, "structure": {"cell": {"a": 4.865}, "sites": [["Mo", "6c", 0.25, 0, 0.5], ["Si", "2a", 0, 0, 0]], "relaxed_in": "r²SCANh", "starting_structure": "a measured one from the Crystallography Open Database", "before_relaxation": {"space_group": "Pm-3n", "cell": {"a": 4.889}, "sites": [["Mo", "6c", 0.25, 0, 0.5], ["Si", "2a", 0, 0, 0]]}}, "measured": ["Measured at an unlisted temperature: a = 4.889 Å (Dopovidi Akademii Nauk Ukrains'koi RSR, Seriya A: Fiziko-Tekhnichni ta Matematichni Nauki, page 553, 1970; COD 1539541). The relaxed volume is 1.5% smaller."], "notes_on_the_results": {"notes": ["Relaxed Mo₃Si: space group Pm-3n, 8 atoms in the primitive cell, 14.40 Å³ per atom, 9.11 g/cm³", "Neighbours: Mo has 10 Mo (2 at 2.43 and 8 at 2.98 Å) and 4 Si at 2.72 Å. Si has 12 Mo at 2.72 Å [icosahedron].", "Formation energy: −0.340 eV per atom, from bcc Mo (space group Im-3m) and Si (space group Fd-3m).", "Magnetism: no moments. No lower state with moments came from a search in r²SCAN, or from a start with high spins in r²SCANh.", "r²SCAN had relaxed the crystal to 14.57 Å³ per atom.", "Band gap (r²SCANh): none, so it is a metal."]}, "run_times": {"this_calculation": ["r²SCAN single point, 7 runs (8 atoms): from 3 s (5×5×5 k-mesh, spin-polarised) to 13 s (686 k-points) on 4 vCPUs, summing to 47 s.", "r²SCAN relaxation (8 atoms, 500 k-points, 5 steps): 11 s on 4 vCPUs (Intel Xeon Platinum 8124M).", "r²SCANh single point, 3 runs (8 atoms, 5×5×5 k-mesh): from 20 s to 51 s (spin-polarised) on 16 vCPUs (Intel Xeon), summing to 1.8 min.", "r²SCANh relaxation (8 atoms, 5×5×5 k-mesh, 4 steps): 62 s on 16 vCPUs (Intel Xeon).", "Together these used 49 vCPU-minutes."]}}